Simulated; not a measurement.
{"property": "capture of carriers at a defect's level", "host": "wurtzite AlN", "formula": "AlN", "space_group": "P6_3mc", "defect": "Zr on a site of Al next to an interstitial H", "symbol": "Zr_Al–H_i", "level": "(+2/+1)", "method": "Every value is calculated by DFT, and not measured, in our plane-wave PAW DFT code. Each is under its method's name: the screened hybrid HSE06; DD-r²SCAN, which is r²SCAN with a share of 1/ε∞ = 0.236 of unscreened exact exchange; the middle-range hybrid HISS; or plain r²SCAN, whose gap is too narrow. The cell has 160 sites, on r²SCAN's lattice, with one mean-value k-point and smooth cutoffs centred on 480 eV (HSE06 and HISS) and 510 eV (DD-r²SCAN and r²SCAN). Each charge's start came from a search of many sites, shapes and spins in r²SCAN and HSE06, on an earlier build. HSE06 relaxed those starts. To find two states that a downhill path joins, one charge's structure is then given the other charge and relaxed. Each method relaxed both states at those spins, and followed each along the line through the minima, with closed shells kept unpolarised. Lower electronic states were searched for at both minima's structures, and not at the other points. The points take a looser SCF tolerance than the default, which moved a test's energy by under 0.2 meV. Where the carrier leaves its orbital on the defect, the difference of the two curves is extended as a straight line. Levels have Kumagai and Oba's correction (Phys. Rev. B 89, 195205), and count from that method's own band edges. The ions beyond the cell are added, as a second vibration that a point charge displaces, to the relaxation energies, Huang–Rhys factors, light, barriers and cross-sections. Cross-sections follow Alkauskas, Yan and Van de Walle (Phys. Rev. B 90, 075202), on each method's anharmonic curves. All take HSE06's electron–phonon coupling with the bands within 26 meV of the edge, uncorrected for the cell's charge, and a point charge's Sommerfeld factor at HSE06's harmonic mean mass. That analysis is by our own code. There is no spin–orbit coupling, dispersion term, vibrational entropy or narrowing of the gap by vibrations.", "lab_check": {"result": "This kind missed most of the marks that were set before it was compared with measurements. Only its levels passed. The figures are HSE06's, mostly for Si, Ge and GaN, and no gate oxide or silicon nitride was checked.", "levels": "Passed in HSE06 and DD-r²SCAN, and missed in the other two. 55 of 57 were found, and missed by 0.13 eV on average (10% of the gap), and by up to 0.67. DD-r²SCAN's missed by 0.13, HISS's by 0.18 and r²SCAN's by 0.28. Differences within a host missed by 0.14 eV, which is 90% of their mean size, though those over 0.2 eV had the right sign in 93% of pairs. The only three in oxides (Ga₂O₃ and ZnO) were all about 0.4 eV too shallow (34 to 71% of their depth). HSE06's gaps of GaN and AlN are 8% too narrow, and the other hybrids' 5 to 16% too wide. Oxides' gaps may be further off.", "relaxation_energies": "Missed. 20 were too large by 0.17 eV on average (53% of the measured mean), as an offset and not a factor, and the other hybrids' were larger still. In GaN about 0.07 eV of that comes from how the measured ones are defined. Changes within a host were good to 28%, and those over 0.1 eV had the right sign in 96% of pairs. Ten phonon energies were 37% too low, largely as they leave out the ions beyond the cell.", "light": "Missed. All 16 energies were too low, by 0.45 eV on average (17%; DD-r²SCAN's missed by 12% and HISS's by 11%) and by up to 1.3 in ZnO, though changes over 0.2 eV within a host all had the right sign. Ten widths in GaN were within 11% on average, but their order was unreliable.", "cross_sections": "Missed badly. 30 of 44 got a value. The 16 that release under three times their relaxation energy were off by a median factor of 10, and by up to 10⁵. The other 14 were off by a median factor of about 6,000, and by up to 10¹⁰ or more, nearly all too low, as were all 7 at attractive centres.", "barriers": "Missed. The cross-sections' own had a value for only 11, which missed by 0.02 eV on average, or as much as their size. Of the 16 classical barriers on the curves, 8 were under 0.1 eV, and the rest were 0.12 to 2.3 eV. So a high barrier or a small cross-section here doesn't show that the real capture is slow."}, "known_error": "A random sample, of 69 levels of 25 defects, was repeated in HSE06 in a cell about twice as large, at one k-point. In gaps over 2 eV the levels moved by 0.3% of the gap on average, the relaxation energies by 1.5% of their mean and the barriers by 5% of theirs. In narrower gaps those were 1.3%, 7% and 27%, the last mostly in a few cases. Cross-sections typically moved under twofold, but at worst by over 10⁵ (in Ge). By the later, fuller set of those repeats, about one in nine distances between the minima, and one in seven Huang–Rhys factors, moved by 10% or more. Searching 26 crossings in all coordinates changed their barriers by about 20% of their mean, and lowered 5 by over 0.1 eV. In a small cell, VASP's HSE06 repeated 172 sums of the two relaxation energies to 0.3% of their mean in the wider gaps, and to 0.5% in the narrower. In one more it ended in another electronic state, and was 55% higher. A barrier that rests on an extended curve is rough. Searching 61 defects again, with three times the random moves, found a lower state at 7 of their 183 stable charges (4%).", "definitions": "Q is the mass-weighted distance along the straight line from the higher charge's minimum (x = 0) to the lower's (x = 1). A charge's relaxation energy is its energy at the other's structure above its own minimum. Its phonon energy is from the cell's curvature along Q about that minimum, and its Huang–Rhys factor counts the phonons in its relaxation. A barrier on the curves is the least classical energy at which the two states meet, with the carrier at its band's edge. Tunnelling or a crossing off the line can make a real activation energy far lower, and a repulsive centre's field adds to it. Marcus's is (released − λ)²/4λ, for the mean relaxation energy λ, where the two are within twofold. A capture is inverted if it releases more than the final charge's relaxation energy. Light's energies are vertical ones, between the level and that band's edge. They're given where they lie in the gap and both charges keep the carrier on the defect, and don't show that it glows. A width is at half height, for a Gaussian. It takes one vibration along the line for all those in the cell, and so is narrower than they would give wherever soft and stiff ones both take part. A cross-section is for direct capture by many phonons alone, into one final structure, and is the coefficient over √(3kT/m), with the density-of-states mass. It leaves out capture through excited or hydrogen-like states, other vibrations, Auger capture and light, so a real one can be far larger. The carrier is taken to be in its band, though many oxides trap holes by themselves. A host's atom between the sites, with an empty site beside it, has sometimes just swung aside by about 1 Å, with its bonds whole. A small v is a vacancy.", "notes_with_values_in_HSE06_unless_they_name_another_method": ["Some of these results are doubtful; see the notes after them."], "band_gap_eV": {"HSE06": 5.59, "DD-r²SCAN": 6.65, "HISS": 6.62, "r²SCAN": 4.91}, "level_above_valence_band_eV": {"HSE06": 3.24, "DD-r²SCAN": 3.72, "HISS": 3.85, "r²SCAN": 2.52}, "distance_between_the_minima_u½Å": {"HSE06": 1.87, "DD-r²SCAN": 1.84, "HISS": 1.84, "r²SCAN": 1.91}, "longest_move_of_an_atom_Å": {"HSE06": 0.94, "DD-r²SCAN": 0.95, "HISS": 0.94, "r²SCAN": 0.98}, "part_of_each_relaxation_energy_from_ions_beyond_the_cell_eV": 0.2, "states": [{"charge": 2, "net_spin_μB": 0, "structure_in_HSE06": "One Zr lies on a 4-fold site of Al, with 5 N at 2.02 to 2.87 Å. One H lies between the sites, with 1 N at 1.03 Å. Those two atoms are 2.83 Å apart.", "relaxation_energy_eV": {"HSE06": 3.53, "DD-r²SCAN": 3.75, "HISS": 4.07, "r²SCAN": 3.15}, "phonon_energy_meV": {"HSE06": 217, "DD-r²SCAN": 226, "HISS": 232, "r²SCAN": 213}, "Huang_Rhys_factor": {"HSE06": 17.0, "DD-r²SCAN": 17.0, "HISS": 18.0, "r²SCAN": 16.0}}, {"charge": 1, "net_spin_μB": 1, "structure_in_HSE06": "One Zr lies on a 4-fold site of Al, with 5 N at 2.04 to 2.90 Å and 1 H at 2.09 Å. One H lies between the sites, with 3 Al at 2.01 to 2.38 Å, 4 N at 2.04 to 2.29 Å and 1 Zr at 2.09 Å. Those two atoms are 2.09 Å apart.", "relaxation_energy_eV": {"HSE06": 1.54, "DD-r²SCAN": 1.64, "HISS": 1.52, "r²SCAN": 1.69}, "phonon_energy_meV": {"HSE06": 71, "DD-r²SCAN": 72, "HISS": 74, "r²SCAN": 69}, "Huang_Rhys_factor": {"HSE06": 21.0, "DD-r²SCAN": 22.0, "HISS": 20.0, "r²SCAN": 23.0}}], "electron_capture": {"reaction": "Zr_Al–H_i(+2) + e⁻ → Zr_Al–H_i(+1)", "centre": "attractive", "energy_released_eV": {"HSE06": 2.35, "DD-r²SCAN": 2.93, "HISS": 2.77, "r²SCAN": 2.39}, "barrier_rests_on_an_extended_curve_in": "HSE06, DD-r²SCAN, HISS and r²SCAN", "barrier_on_the_curves_eV": {"HSE06": "0.3 to 0.7, by where the extension begins", "DD-r²SCAN": "0.7 to 1.7, by where the extension begins", "HISS": "0.1 to 0.7, by where the extension begins", "r²SCAN": "0.2 to 0.4, by where the extension begins"}, "Marcus's_barrier_eV": {"r²SCAN": 0.0}, "emitted_light_eV": {"HSE06": 0.82, "DD-r²SCAN": 1.29, "HISS": 1.26, "r²SCAN": 0.7}, "its_width_at_0_K_eV": {"HSE06": 0.42, "DD-r²SCAN": 0.43, "r²SCAN": 0.47}, "no_cross_section": "The curves give none."}, "hole_capture": {"reaction": "Zr_Al–H_i(+1) + h⁺ → Zr_Al–H_i(+2)", "centre": "repulsive", "energy_released_eV": {"HSE06": 3.24, "DD-r²SCAN": 3.72, "HISS": 3.85, "r²SCAN": 2.52}, "barrier_on_the_curves_eV": {"HSE06": 0.02, "DD-r²SCAN": 0.0, "HISS": 0.01}, "Marcus's_barrier_eV": {"r²SCAN": 0.0}, "absorbed_light_that_frees_the_carrier_eV": {"HSE06": 4.78, "DD-r²SCAN": 5.36, "HISS": 5.36, "r²SCAN": 4.2}, "doubts_on_the_cross_section": "The coupling along the line is very weak, as it is where symmetry forbids it, so other vibrations, or a band just past the edge, may carry the capture.", "direct_multiphonon_cross_section_at_300_K_cm²": {"HSE06": 9.8e-20, "DD-r²SCAN": 1.4e-19, "HISS": 1.1e-19, "r²SCAN": 9e-21}, "its_range_among_the_hybrids_in_decades": 0.2, "in_HSE06": {"coupling_eV_per_u½Å": 0.0039, "coupling_taken_at": "Zr_Al–H_i(+2)", "Sommerfeld_factor_at_300_K": 0.0011, "coefficient_at_300_K_cm³_per_s": 9.1e-13, "cross_section_cm²": {"150 K": 1.3e-20, "450 K": 2.3e-19}, "its_activation_energy_near_300_K_eV": 0.06}}, "agreement_between_methods": {"the_level_lies": {"in the gap's upper half": "HSE06, DD-r²SCAN, HISS and r²SCAN"}, "the_electron's_capture_is": {"inverted": "HSE06, DD-r²SCAN, HISS and r²SCAN"}, "the_hole's_capture_is": {"not inverted": "HSE06, DD-r²SCAN, HISS and r²SCAN"}, "range_of_λ_among_the_hybrids_as_percent_of_its_mean": 10}, "atoms_in_HSE06": {"orbital_that_takes_the_carrier": "By Löwdin's projections at x = 0.5 and one k-point, which can make like atoms differ, it has 33% on H1 (mostly s), 18% on N1 (mostly p) and 9% on Zr1 (mostly d), and 2% on the half of the atoms that is furthest from the defect.", "bonds_and_near_distances_that_change_most_Å_from_+2_to_+1": ["N1–H1 1.032 → 2.039", "Zr1–H1 2.829 → 2.092", "N1–Al5 2.037 → 1.900", "Al1–N1 2.020 → 1.902", "Al3–N1 2.018 → 1.921", "Al2–N1 1.989 → 1.897"], "columns": "atom | place at x = 0, in Å from the defect's middle | move to x = 1, in Å | moments at x = 0 and 1, in μB | Bader charges likewise", "nearest_atoms": ["Zr1 | -0.81 -0.81 -0.83 | 0.04 0.02 0.02 | 0.00 0.09 | 2.36 2.34", "H1 | 0.81 0.81 0.83 | 0.01 -0.67 -0.66 | 0.00 0.29 | 0.36 -0.20", "N1 | 0.75 1.79 1.14 | 0.01 0.11 0.07 | 0.00 0.08 | -2.12 -2.42", "Al1 | 2.46 0.98 1.86 | -0.13 0.03 -0.06 | 0.00 0.01 | 2.48 2.48", "N2 | -2.50 -1.78 -1.36 | 0.01 0.01 0.01 | 0.00 0.03 | -2.25 -2.27", "N3 | 0.89 -1.77 -1.35 | 0.01 -0.03 -0.03 | 0.00 0.03 | -2.25 -2.25", "Al2 | -0.92 1.00 1.87 | 0.11 0.02 -0.05 | 0.00 0.01 | 2.48 2.48", "N4 | -0.80 1.16 -1.37 | -0.01 0.01 -0.01 | 0.00 0.03 | -2.27 -2.25", "Al3 | 0.79 1.99 -0.87 | 0.00 -0.05 0.15 | 0.00 0.04 | 2.48 2.49", "N5 | -0.79 -0.78 1.25 | -0.02 -0.03 0.03 | 0.00 0.06 | -2.28 -2.25", "N6 | 2.30 -0.77 1.18 | 0.01 -0.03 0.02 | 0.00 0.08 | -2.47 -2.42", "N7 | 2.31 1.00 -1.31 | 0.02 0.01 -0.01 | 0.00 0.06 | -2.48 -2.44", "Al4 | 2.38 -0.80 -0.73 | -0.02 0.01 0.01 | 0.00 0.04 | 2.48 2.49", "Al5 | 0.76 3.72 1.78 | -0.01 -0.01 0.00 | 0.00 0.01 | 2.49 2.48"]}, "curves_in_HSE06": {"columns": "x | Q in u½Å | the cell's energy in eV above its own minimum, of Zr_Al–H_i(+2) | of Zr_Al–H_i(+1). Brackets mark a point that the curve leaves out, as one charge's electrons are changing their state there or before it, and a dash one that wasn't obtained.", "points": ["-0.29 | -0.55 | 2.647 | –", "-0.23 | -0.43 | 1.442 | –", "-0.16 | -0.30 | 0.631 | –", "-0.11 | -0.20 | 0.245 | (1.685)", "0.00 | 0.00 | 0.000 | 1.336", "0.12 | 0.23 | 0.217 | 1.170", "0.25 | 0.47 | 0.692 | 0.977", "0.38 | 0.70 | 1.249 | 0.730", "0.50 | 0.93 | 1.793 | 0.484", "0.62 | 1.17 | 2.280 | 0.277", "0.75 | 1.40 | 2.695 | 0.125", "0.88 | 1.63 | 3.040 | 0.032", "1.00 | 1.87 | 3.332 | 0.000", "1.26 | 2.36 | 3.866 | 0.157", "1.51 | 2.82 | 4.416 | 0.614", "1.76 | 3.29 | 5.120 | 1.385", "2.05 | 3.83 | (5.966) | 2.555"]}, "host_crystal": {"primitive_cell_Å": ["3.1071 0.0000 0.0000", "-1.5536 2.6908 0.0000", "0.0000 0.0000 4.9789"], "supercell_matrix": [[-4, 0, 0], [1, -2, 2], [2, 5, 0]], "nearest_image_Å": 12.4, "means_over_directions_in_r²SCAN": {"optical_permittivity": 4.24, "static_permittivity": 8.23, "mean_longitudinal_optical_phonon_meV": 113}, "masses_of_one_band_and_valley_in_HSE06": {"electron": {"density_of_states": 0.3, "harmonic_mean": 0.3}, "hole": {"density_of_states": 1.6, "harmonic_mean": 0.64}}}, "notes_on_the_results": {"notes_with_values_in_HSE06_unless_they_name_another_method": ["This Zr_Al–H_i(+2) lies 0.24 eV above the lowest that was found at that charge, and so is metastable. The level between the two charges' lowest states is at 3.48 eV from the valence band's edge.", "Zr_Al–H_i(+1) is never the lowest charge (a negative U), by at least 1.07 eV: +2 and 0 are equal at 2.41 eV from the valence band's edge.", "In the search for starts this pair at +2 lay above its separated parts at every Fermi level, so there it isn't bound, and would last only while they can't move.", "In HSE06, DD-r²SCAN and r²SCAN the carrier moves to other atoms on the way to the conduction band, and the curves follow it. Its first orbital might give a lower barrier.", "In HSE06, DD-r²SCAN, HISS and r²SCAN an atom moves by over 0.6 Å, so one straight vibration describes the change only roughly.", "In HISS the range of the electron's barrier includes an extension from a point at which two orbitals seem to mix, which tends to be too high.", "In HISS the carrier changes its orbital on the defect between the minima. The curves keep to one orbital, so barriers beyond that change are less sure."]}, "run_times": ["HSE06 relaxation and search for lower electronic states in our DFT code, 4 runs (161 atoms): 16 to 29 s each on one H100.", "HSE06 in our DFT code: both charges' relaxations, the points of both curves, and the searches for lower electronic states (161 atoms): 152 s on one H100.", "HSE06 relaxation of the perfect supercell, and band edges in the primitive cell, in our DFT code (160 atoms): 16 s on one H200.", "HSE06 electron–phonon couplings with the band edges in our DFT code (161 atoms): 97 s on one H100.", "DD-r²SCAN in our DFT code: both charges' relaxations, the points of both curves, and the searches for lower electronic states (161 atoms): 213 s on one H100.", "DD-r²SCAN relaxation of the perfect supercell, and band edges in the primitive cell, in our DFT code (160 atoms): 17 s on one H200.", "HISS in our DFT code: both charges' relaxations, the points of both curves, and the searches for lower electronic states (161 atoms): 264 s on one H100.", "HISS relaxation of the perfect supercell, and band edges in the primitive cell, in our DFT code (160 atoms): 34 s on one H200.", "r²SCAN in our DFT code: both charges' relaxations, the points of both curves, and the searches for lower electronic states (161 atoms): 912 s on 32 vCPUs (Intel Xeon 6975P-C).", "r²SCAN relaxation of the perfect supercell, and band edges in the primitive cell, in our DFT code (160 atoms): 12 s on one H200."]}